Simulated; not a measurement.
{"formula": "KPtPS4", "space_group": "I4/mcm", "property": "orbital make-up of the electronic states", "method": {"name": "r²SCAN+rVV10, with Löwdin's projections of the states", "program": "our DFT code", "known_error": "In our tests on 61 crystals, our DFT code and VASP agreed within 0.05 eV on a centre and 1 point on a share nine times in ten, but another choice of orbitals often changes a share by 10 to 60% of itself, and typically moves a centre by 0.1 eV, or by 0.3 for an early metal's d and 0.7 for a metal's p."}, "notes": ["Our DFT code projects the states on free atoms' orbitals, made orthogonal by Löwdin's method, and our own script averages over energy, so counts and shares are approximate.", "A shell's centre is the mean energy of the middle 80% of its filled states, over all its element's atoms, and its marks are the means around their 10% and 90% points. Its count includes its share of the bonds, so a formally empty shell has one too.", "Energies are from the valence-band top, and states are counted down to −12 eV, or −17 for K 3p, P 3p and S 3p. A shell may have gaps between its marks, so its centre is a mean and needn't be a level. Weight in a distant band can pull a mark far out, and the centre too.", "The shares of the highest filled and the lowest empty state are means over any states that are degenerate with them. Those within 0.3 eV can differ, since a flatter band nearby can outweigh that state.", "The rest of the states lies in shells that aren't named, such as most elements' outer s, or in no orbital, as between the atoms. Most metals' empty p shells aren't projected on, so their neighbours' counts and shares take in part of that weight.", "These states are calculated without spin–orbit coupling, which would split Pt 5d.", "The remaining notes are on the crystal's structure and ground state.", "The gap in r²SCAN+rVV10 is typically 20 to 30% too narrow, by our tests."], "values": {"filled_shells": {"K 3p": {"electrons_per_atom": 6.0, "centre_eV": -13.23, "lower_mark_eV": -13.6, "upper_mark_eV": -13.0}, "Pt 5d": {"electrons_per_atom": 8.7, "centre_eV": -2.25, "lower_mark_eV": -5.4, "upper_mark_eV": -0.5}, "P 3p": {"electrons_per_atom": 2.8, "centre_eV": null, "lower_mark_eV": null, "upper_mark_eV": -4.1}, "S 3p": {"electrons_per_atom": 4.6, "centre_eV": -3.37, "lower_mark_eV": -6.6, "upper_mark_eV": -1.0}}, "shares_within_0.3_eV_of_the_valence_band_top_percent": {"S 3p": 56, "Pt 5d": 43, "the rest": 2}, "shares_within_0.3_eV_of_the_conduction_band_bottom_percent": {"S 3p": 44, "Pt 5d": 34, "P 3p": 4, "the rest": 18}, "shares_of_the_highest_filled_state_percent": {"S 3p": 61, "Pt 5d": 38, "the rest": 1}, "shares_of_the_lowest_empty_state_percent": {"S 3p": 43, "Pt 5d": 36, "P 3p": 3, "the rest": 18}}, "structure": {"cell": {"a": 7.72, "c": 12.427}, "sites": [["K", "4a", 0, 0, 0.25], ["Pt", "4d", 0, 0.5, 0], ["P", "4b", 0, 0.5, 0.25], ["S", "16l", 0.1414, 0.6414, 0.14]], "relaxed_in": "r²SCAN+rVV10", "starting_structure": "a calculated one, made by putting other elements into a structure from the Materials Project or the Crystallography Open Database and relaxing it with the learned potential PET-OMat"}, "ground_state": {"method": "r²SCAN+rVV10", "program": "our DFT code", "energy_above_hull_meV_per_atom": 29, "magnetic_order": "none"}, "notes_on_the_results": {"notes": ["Part of P 3p lies far down, among the s bands, which pull its lower mark down to −14.1 eV, and can pull its centre too, which comes out at −8.29 eV, so neither is given as a value.", "The highest energy at which K 3p holds most of the states is −12.89 eV, and the next band begins 3.30 eV above that."]}, "run_times": {"this_property": ["Our DFT code, r²SCAN+rVV10 single point with density of states (14 atoms, 4×4×4 k-mesh, 9×9×9 k-mesh for the density of states): 36 s on 16 vCPUs (Intel Xeon)."]}}